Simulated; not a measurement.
{"formula": "Ru", "space_group": "P6_3/mmc", "property": "relaxed structure and ground state", "method": {"name": "RPBE", "program": "dft", "in_general": "The crystal is relaxed with density functional theory in a plane-wave PAW code, using RPBE, a GGA functional, with spin. DFT starts from a learned potential's guess (PET-MAD or PET-OMat) where that lies near the starting structure, and from the starting structure too where the guess goes far. A few collinear magnetic orders are tried wherever a moment survives, and the relaxation keeps the starting symmetry unless such an order lowers it. All this is at 0 K, for perfectly ordered crystals, without zero-point energy, spin–orbit coupling, a Hubbard U or long-range dispersion forces."}, "values": {"volume_Å3_per_atom": 13.96, "density_g_per_cm3": 12.02, "formation_energy_eV_per_atom": 0.0, "band_gap_eV": 0.0, "magnetic_order": "none"}, "structure": {"cell": {"a": 2.735, "c": 4.311}, "sites": [["Ru", "2c", "1/3", "2/3", 0.25]], "relaxed_in": "RPBE", "starting_structure": "a measured one from the Crystallography Open Database", "before_relaxation": {"space_group": "P6_3/mmc", "cell": {"a": 2.706, "c": 4.282}, "sites": [["Ru", "2c", "1/3", "2/3", 0.25]]}}, "measured": ["Measured at an unlisted temperature: a = 2.706 Å and c = 4.282 Å (Zapiski Vserossijskogo Mineralogicheskogo Obshchestva 127, 41, 1998; COD 9017842). The relaxed volume is 2.9% larger."], "notes_on_the_results": {"notes": ["Relaxed Ru: space group P6_3/mmc, 2 atoms in the primitive cell, 13.96 Å³ per atom, 12.02 g/cm³", "Neighbours: Ru has 12 Ru (6 at 2.67 and 6 at 2.74 Å) [anticuboctahedron].", "Formation energy: 0.000 eV per atom, from hcp Ru (space group P6_3/mmc).", "Magnetism: no moments. No lower state came from starting with parallel or opposed spins.", "Band gap (RPBE): none, so it is a metal. The density of states at the Fermi level, averaged over about 0.1 eV, is 0.85 per eV per atom."]}, "run_times": {"this_calculation": ["RPBE single point, 7 runs: from 1 s (2 atoms, 486 k-points, spin-polarised) to 13 s (4 atoms, 1,280 k-points, spin-polarised, light settings) on 4 vCPUs, summing to 31 s.", "RPBE relaxation, 2 runs (2 atoms): 9 s (9,216 k-points, 4 steps) and 13 s (3,888 k-points, 6 steps) on 4 vCPUs.", "RPBE single point with band energies (2 atoms, 1,764 k-points, bands at 502 k-points): 3 s on 4 vCPUs (AMD EPYC).", "Together these used 3.7 vCPU-minutes."]}}